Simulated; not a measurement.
{"formula": "AuBiSb", "space_group": "C2", "property": "optical response and colour of a metal", "method": {"name": "r²SCAN+rVV10", "program": "dft", "known_error": "In our tests on 21 metals, its reflectance near 633 nm missed the measured one by 4 percentage points in the median, but by 19 to 28 in copper, TiN and AuAl₂, and in an earlier test by 38 in VN."}, "notes": ["The spectrum is that of independent particles, without local fields or spin–orbit coupling. The free electrons' damping isn't calculated, but taken as 0.1 eV. The transitions between bands are smeared by 0.1 eV, and their lifetimes, which would smooth peaks and dips, are left out.", "A reflectance is a flat surface's at normal incidence, and the colour is that of its mirror reflection in daylight. They and ε are means over polarisations. The film is free-standing and has that mean ε, and the sunlight is AM1.5G. The sphere is far smaller than the wavelength, and a value for a range is a mean over photon energy.", "r²SCAN+rVV10 puts the filled d bands of Au too high, so any transitions from them begin too low, in a true metal by some tenths of an eV.", "The lowest plasmon is taken as the first energy at which ε₁ rises through zero with an ε₂ under 2, or under 5 if that zero is sharp. The strongest peak of energy loss can lie far higher. Over 8 eV ε₁ often grazes zero, so the plasmon can be many eV wide, and another zero could have counted. Its energy hasn't been tested against measurement."], "caution": "The crystal's structure or ground state is in some doubt; see the notes after the results.", "structure": {"cell": {"a": 7.237, "b": 7.19, "c": 7.311, "beta": 116.84}, "sites": [["Au", "4c", 0.2431, 0, 0.2316], ["Bi", "4c", 0.2352, 0.8562, 0.5921], ["Sb", "4c", 0.2215, 0.6468, 0.094]], "relaxed_in": "r²SCAN+rVV10", "starting_structure": "a calculated one, made by putting other elements into a structure from the Materials Project or the Crystallography Open Database and relaxing it with the learned potential PET-OMat"}, "values": {"unscreened_plasma_energy_of_free_electrons_eV": 4.99, "least_unscreened_plasma_energy_over_polarisations_eV": 2.0, "polarisation_of_plasmon_and_onset": "in the direction in which the crystal conducts best", "lowest_plasmon_eV": 13.36, "interband_onset_eV": null, "reflectance_percent": {"450 nm": 60, "550 nm": 64, "633 nm": 64, "650 nm": 65}, "permittivity_at_633_nm": {"ε1": -1.2, "ε2": 27}, "interband_ε2": {"0.5 eV": 49, "0.75 eV": 40, "1 eV": 28, "1.25 eV": 29, "1.5 eV": 28, "2 eV": 27, "3 eV": 15, "5 eV": 6.1}, "plasmonic_quality_−ε1/ε2_at_633_nm": 0.04, "colour_CIELAB": {"L*": 84, "a*": -1, "b*": 3, "C*": 3}, "sunlight_absorbed_by_an_opaque_piece_percent": 36, "daylight_through_a_10_nm_film_percent": 17, "width_of_hyperbolic_range_eV": 0.02, "absorption_of_a_small_sphere_in_water_um2_per_um3": {"400 to 700 nm": 13, "700 to 1350 nm": 3.2}, "mean_interband_ε2_from_800_to_2500_nm": 34}, "ground_state": {"method": "r²SCAN+rVV10", "program": "dft", "energy_above_hull_meV_per_atom": 53, "magnetic_order": "none"}, "notes_on_the_results": {"notes": ["The free electrons' plasma energy is 4.99 eV (6.2 along c, 5.7 along b and 2.0 perpendicular to the bc plane). The plasmon is given for light polarised in the direction in which the crystal conducts best. With the transitions between bands, the lowest plasmon lies at 13.36 eV, where that polarisation's ε₁ rises through zero and ε₂, with the free electrons' part, is 0.82.", "Up to 8 eV, the mean ε₂ of the transitions between bands has a local peak of 52 at 0.6 eV. For light polarised in the direction in which the crystal conducts best, the ε₂ of the transitions between bands is already over 1 at 0.3 eV, the lowest energy that is looked at, so no onset is given. A clear window, in which it stays under 1 just above the plasmon, is looked for only where the plasmon lies under 5 eV.", "At 633 nm, by axis, ε is −14 + 20i at 5° from c, −8.6 + 22i along b and 19 + 39i nearly perpendicular to the bc plane. Depending on the polarisation, the reflectance runs from 60 to 69%, a contrast of 9 points.", "The absorption of a small sphere of it in water has no strong, clear peak between 0.5 and 5 eV, but rises to 91 μm² per μm³ by 5 eV. The sphere's plasmon needs ε₁ near −3.5 and a small ε₂.", "From 0.35 eV to 2.28 eV, ε₁ is negative for one polarisation and positive for another. But to count as hyperbolic it has to be larger in size than ε₂ in both, and no such range is 0.05 eV wide. Within that stretch it comes nearest at 0.45 eV, where ε is −104 + 103i along b and 12 + 11i perpendicular to the bc plane.", "The remaining notes are on the crystal's structure and ground state.", "The crystal lies 53 meV per atom above another structure of this formula, one from Alexandria in space group P2_13."]}, "run_times": {"this_property": ["r²SCAN+rVV10 single point with independent-particle optics (6 atoms, 360 k-points, 180-point k-mesh for the optics, 97 bands, k·p interpolation between the k-points): 2.3 min on 4 vCPUs (AMD EPYC)."]}}